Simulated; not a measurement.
{"formula": "Li4CuMn3(PO4)4", "space_group": "Pm", "property": "magnetic ordering temperature, exchange couplings and magnons", "method": {"name": "r²SCAN+U (U = 1.7 eV on Mn) fit to collinear orders' energies, with a classical Monte Carlo", "program": "The DFT code and UppASD 6.0.2", "known_error": "On oxides and fluorides with a U it was mostly too low, and came within a quarter of the measured ordering temperature for 7 of 9 in our first test but only 1 of 11 in a second, where it gave 0.1 to 2 times the measured one, and it was far too high for a ferromagnetic iodide."}, "notes": ["These values belong to the calculated collinear order, which may well not be the real one, and another order would have others.", "The couplings are from the energies of collinear orders, with the relaxed crystal held. 22 runs were made, in cells of up to 56 atoms. The k-meshes have 32 to 72 points.", "In a ferrimagnet the Curie–Weiss temperature describes only the susceptibility far above the transition, and says little about the transition itself.", "This fit gave KCuF₃ five times its measured temperature, so with spins on Cu its temperatures may be far too high.", "The Curie–Weiss temperature is much rougher than an ordering temperature, and can have the wrong sign where couplings compete.", "A coupling's neighbours are the number of such pairs that an atom of its first site has, on average.", "With a U the couplings and magnons may still be too strong. Classical spins order too low, which can hide that in the temperature.", "An element's sites are numbered as they come in the structure.", "The remaining notes are on the crystal's structure and ground state.", "r²SCAN binds monovalent Cu in oxides too weakly against divalent Cu and the metal, by about 0.1 eV for each Cu atom in our test against measurement. So it makes Cu₂O unstable against CuO and Cu, though the real one is stable.", "r²SCAN+U can choose the wrong magnetic order, or give one to a crystal that really has none."], "caution": "The crystal's structure or ground state is in some doubt; see the notes after the results.", "structure": {"cell": {"a": 4.723, "b": 6.11, "c": 10.258, "beta": 91.22}, "sites": [["Li", "2c", 0, 0.2516, 0], ["Li", "2c", 0.487, 0.2532, 0.4874], ["Cu", "1a", 0.9324, 0, 0.2794], ["Mn", "1a", 0.5184, 0, 0.7726], ["Mn", "1b", 0.0257, 0.5, 0.7109], ["Mn", "1b", 0.463, 0.5, 0.2101], ["P", "1a", 0.0704, 0, 0.5771], ["P", "1a", 0.4029, 0, 0.0932], ["P", "1b", 0.591, 0.5, 0.9], ["P", "1b", 0.9075, 0.5, 0.3993], ["O", "1a", 0.1792, 0, 0.4352], ["O", "1a", 0.2935, 0, 0.95], ["O", "1a", 0.7295, 0, 0.1046], ["O", "1a", 0.7485, 0, 0.5825], ["O", "1b", 0.2298, 0.5, 0.4008], ["O", "1b", 0.268, 0.5, 0.8964], ["O", "1b", 0.7185, 0.5, 0.0395], ["O", "1b", 0.7792, 0.5, 0.5365], ["O", "2c", 0.2107, 0.2, 0.6464], ["O", "2c", 0.2705, 0.2035, 0.1572], ["O", "2c", 0.7198, 0.2985, 0.8297], ["O", "2c", 0.7747, 0.2994, 0.327]], "relaxed_in": "r²SCAN+U (U = 1.7 eV on Mn)", "starting_structure": "a calculated one from the Materials Project"}, "values": {"curie_temperature_K": 41, "mean_field_temperature_K": 84, "curie_weiss_temperature_K": -52, "model_keeps_the_order": true, "magnon_bandwidth_meV": 56, "spin_wave_stiffness_meV_Å2": 65, "exchange_stiffness_pJ_per_m": 0.35, "mean_spins_with_what_they_induce_μB": {"Cu": 1.0, "Mn1": 5.0, "Mn2": 5.0, "Mn3": 5.0}, "chief_couplings": [{"pair": "Cu–Mn3", "distance_Å": 3.83, "neighbours": 2, "spins": "opposed", "J_meV": -7.9}, {"pair": "Cu–Mn3", "distance_Å": 4.02, "neighbours": 2, "spins": "opposed", "J_meV": -0.58}, {"pair": "Mn1–Mn2", "distance_Å": 3.88, "neighbours": 2, "spins": "opposed", "J_meV": -2.21}, {"pair": "Mn1–Mn2", "distance_Å": 3.94, "neighbours": 2, "spins": "opposed", "J_meV": -3.0}, {"pair": "Mn1–Mn1", "distance_Å": 4.72, "neighbours": 2, "spins": "parallel", "J_meV": -0.1}, {"pair": "Mn3–Mn3", "distance_Å": 4.72, "neighbours": 2, "spins": "parallel", "J_meV": -0.3}, {"pair": "Cu–Mn2", "distance_Å": 5.39, "neighbours": 2, "spins": "opposed", "J_meV": -6.41}, {"pair": "Mn1–Mn3", "distance_Å": 5.44, "neighbours": 2, "spins": "opposed", "J_meV": -1.12}, {"pair": "Cu–Mn1", "distance_Å": 5.46, "neighbours": 1, "spins": "parallel", "J_meV": -0.47}, {"pair": "Cu–Mn1", "distance_Å": 5.52, "neighbours": 1, "spins": "parallel", "J_meV": -0.69}, {"pair": "Cu–Mn1", "distance_Å": 5.71, "neighbours": 1, "spins": "parallel", "J_meV": -0.46}, {"pair": "Mn2–Mn3", "distance_Å": 5.48, "neighbours": 1, "spins": "parallel", "J_meV": -0.12}, {"pair": "Mn2–Mn3", "distance_Å": 5.58, "neighbours": 1, "spins": "parallel", "J_meV": -0.25}, {"pair": "Mn2–Mn3", "distance_Å": 5.73, "neighbours": 1, "spins": "parallel", "J_meV": -0.54}]}, "ground_state": {"method": "r²SCAN+U", "program": "dft", "energy_above_hull_meV_per_atom": 8, "magnetic_order": "ferrimagnetic", "kind_of_order_is_decided_in_this_method": false}, "notes_on_the_results": {"notes": ["They are fitted to E = −Σ J e·e over pairs of unit vectors, so a positive J favours parallel spins. There are 16 couplings, out to 5.7 Å, which take in those of longer bonds. Of the couplings, 2 are too small to tell from none, and taken as none. The fit misses the energies by 0.02 meV per spin, where those energies span 21 meV per spin.", "All of one atom's couplings add up to: Cu +28.2, Mn1 +10.8, Mn2 +22.3, Mn3 +17.7 meV. In such a sum each counts as positive where it favours this order. In the model, parallel spins lie 21 meV per spin above this order, with the structure held.", "In the model this order is stable against every small turn, so no spiral, canting or other order lies lower.", "The magnons are from linear spin-wave theory without anisotropy. Their stiffness is the geometric mean of three principal values that run from 29 to 190 meV Å².", "With the same couplings, quantum spins that all had one S would have mean-field and Curie–Weiss temperatures (S + 1)/S times as large as these classical ones. But the model's moments differ in size, and if the real spins do too, no such factor holds.", "The remaining notes are on the crystal's structure and ground state.", "The magnetic order is undecided, since the lowest states are too close to rank with confidence.", "The crystal has moments on Cu, which has no U, and in our tests on such compounds the gap in r²SCAN+U was typically a third of HSE06's."]}, "run_times": {"this_property": ["r²SCAN+U single point, 22 runs (spin-polarised): from 24 s (28 atoms, 72 k-points) to 97 s (56 atoms, 32 k-points) on 16 vCPUs (Intel Xeon), summing to 18 min.", "UppASD, classical Heisenberg Monte Carlo temperature scan with the model's ground state and spin waves (4 spins and 20 couplings per cell, supercells of some thousands of spins): 34 s on 16 vCPUs (AMD EPYC).", "Together these used 4.9 vCPU-hours."]}}